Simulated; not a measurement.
{"formula": "AgCu2PSe4", "space_group": "I-42m", "property": "band gap under pressure", "method": {"name": "r²SCAN, from cells of slightly less and more volume with the shape and atoms relaxed, at 0 K", "program": "dft", "known_error": "In our tests of r²SCAN on nine mostly stiff crystals without moments, the gap's dE/d ln V was on average 1.0 eV from the measured one and its dE/dP 7 meV per GPa, though a soft crystal's error per GPa can be many times that."}, "notes": ["The remaining notes are on the crystal's structure and ground state.", "r²SCAN puts Cu's and Ag's filled d levels too high, so such a compound's gap is typically 0.6 to 1.1 eV too narrow, and can close."], "values": {"gap_slope_with_pressure_meV_per_GPa": 49.7, "gap_slope_with_log_volume_eV": -3.26, "least_direct_gap_slope_with_log_volume_eV": -3.26, "hydrostatic_bulk_modulus_GPa": 65.5}, "structure": {"cell": {"a": 5.789, "c": 10.385}, "sites": [["Ag", "2a", 0, 0, 0], ["Cu", "4d", 0, 0.5, 0.25], ["P", "2b", 0, 0, 0.5], ["Se", "8i", 0.2215, 0.2215, 0.3693]], "relaxed_in": "r²SCAN", "starting_structure": "a calculated one from the Alexandria database"}, "ground_state": {"method": "r²SCAN", "program": "dft", "energy_above_hull_meV_per_atom": 0, "band_gap_eV": 0.53, "magnetic_order": "none"}, "notes_on_the_results": {"notes": ["With 2% less and more volume (steps of 0.02 in ln V), and the shape and atoms relaxed, the pressure changes by +1.37 and −1.25 GPa, which is a bulk modulus of 65.5 GPa. Each 1% of volume changes a by 0.26% and c by 0.47%.", "The r²SCAN gap changes by +66 meV when squeezed and by −64 meV when stretched, so dE/d ln V is −3.26 eV and dE/dP is 49.7 meV per GPa.", "The gap stays direct, so the least direct gap has nearly the same slope."]}, "run_times": {"this_property": ["r²SCAN relaxation in a fixed cell, 7 runs (8 atoms, 245 k-points): from 14 s (1 step) to 35 s (4 steps) on 4 vCPUs (AMD EPYC), summing to 2.5 min.", "r²SCAN single point with band energies, 3 runs (8 atoms, 147 k-points, bands at 37 k-points): 27 to 37 s each on 4 vCPUs (AMD EPYC), summing to 92 s.", "Together these used 16 vCPU-minutes."]}}